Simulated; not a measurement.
{"formula": "LaIr2O6", "space_group": "P-31m", "property": "band gap and magnetic moments under pressure", "method": {"name": "r²SCAN, from cells of slightly less and more volume with the shape and atoms relaxed, at 0 K", "program": "dft", "known_error": "In our tests of r²SCAN on nine mostly stiff crystals without moments, the gap's dE/d ln V was on average 1.0 eV from the measured one and its dE/dP 7 meV per GPa, though a soft crystal's error per GPa can be many times that, and those tests say nothing of a magnet's slopes."}, "notes": ["The remaining notes are on the crystal's structure and ground state.", "The ground state's two gaps alone don't show whether spin–orbit coupling has inverted the bands.", "With spin–orbit coupling a gap in r²SCAN is usually too narrow, unless the bands are inverted, so it needn't be nearer the real one than the gap without.", "The magnetic orders were compared without spin–orbit coupling, which is strong on Ir, and can change which is lowest.", "r²SCAN can choose the wrong magnetic order, or give one to a crystal that really has none."], "caution": "Some of these results are doubtful; see the notes after them.", "values": {"gap_slope_with_pressure_meV_per_GPa": -2.3, "gap_slope_with_log_volume_eV": 0.33, "least_direct_gap_slope_with_log_volume_eV": 0.63, "log_moment_slope_with_log_volume": 0.24, "hydrostatic_bulk_modulus_GPa": 145}, "structure": {"cell": {"a": 5.264, "c": 5.112}, "sites": [["La", "1a", 0, 0, 0], ["Ir", "2d", "1/3", "2/3", 0.5], ["O", "6k", 0.3663, 0, 0.2927]], "relaxed_in": "r²SCAN", "starting_structure": "a calculated one from the Alexandria database"}, "ground_state": {"method": "r²SCAN", "program": "dft", "energy_above_hull_meV_per_atom": 56, "band_gap_eV": 0.33, "band_gap_with_spin_orbit_eV": 0.11, "magnetic_order": "antiferromagnetic"}, "notes_on_the_results": {"notes": ["With 1% less and more volume (steps of 0.01 in ln V), and the shape and atoms relaxed, in the same magnetic order, the pressure changes by +1.48 and −1.42 GPa, which is a bulk modulus of 145 GPa. Each 1% of volume changes a by 0.18% and c by 0.65%.", "The r²SCAN gap changes by −4 meV when squeezed and by +3 meV when stretched, so dE/d ln V is 0.33 eV and dE/dP is −2.3 meV per GPa.", "The least direct gap changes by −7 meV when squeezed and by +6 meV when stretched, so its dE/d ln V is 0.63 eV and its dE/dP is −4.4 meV per GPa.", "The integral of the spin density's size, which is 0.33 μB per atom, changes by −0.25% when squeezed and by +0.23% when stretched, so d ln m/d ln V is 0.24.", "A slope of under 1 eV in the volume is within the method's error, so even its sign is unsure.", "Spin–orbit coupling more than halves the gap in r²SCAN, so these values, which leave it out, may be far off.", "The remaining notes are on the crystal's structure and ground state.", "Without a U, the gap in r²SCAN of a compound with moments on an open d shell can be several times too narrow."]}, "run_times": {"this_property": ["r²SCAN relaxation in a fixed cell, 5 runs (18 atoms, 196 k-points, spin-polarised): from 10 s (1 step) to 17 s (4 steps) on 16 vCPUs (AMD EPYC), summing to 70 s.", "r²SCAN single point with band energies, 3 runs (18 atoms, 196 k-points, bands at 32 k-points, spin-polarised): 11 to 14 s each on 16 vCPUs (AMD EPYC), summing to 38 s.", "Together these used 29 vCPU-minutes."]}}